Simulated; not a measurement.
{"formula": "BaCu4Al2", "space_group": "I4/mcm", "property": "relaxed structure and formation energy", "method": {"name": "r²SCAN", "program": "dft", "known_error": "On alloys and other crystals with few anions or none in our tests, it missed measured formation enthalpies by 0.05 eV per atom and volumes by 1.5% on average. Its competing phases and elements may have used any of our builds. Put on one zero, their energies agreed within 0.13 meV per atom in nine of ten, but about one magnetic run in fifty ended in another state."}, "notes": ["A learned potential took the relaxation's first steps, and DFT finished it. No distortion of lower symmetry was looked for, except any that an order of spins or orbitals brings, so the crystal may be unstable against one.", "The hull is built from a list of measured and predicted phases of these elements, in the same method. Most of those were relaxed by a learned potential and then loosely by DFT, which in a few left the potential's cell as it was.", "In our tests the cohesive energies of 22 transition metals missed by 0.4 eV per atom on average, and a compound carries its elements' errors in proportion.", "The states at the Fermi level are averaged over about 0.1 eV.", "The formation energy is relative to bcc Ba, fcc Cu and fcc Al.", "Our list of phases has no other structure of this formula, so none was compared."], "structure": {"cell": {"a": 8.009, "c": 7.511}, "sites": [["Ba", "4a", 0, 0, 0.25], ["Cu", "16l", 0.1386, 0.6386, 0.1616], ["Al", "8h", 0.349, 0.849, 0]], "relaxed_in": "r²SCAN", "before_relaxation": {"source": "a calculated one from the Alexandria database", "space_group": "I4/mcm", "cell": {"a": 8.059, "c": 7.615}, "sites": [["Ba", "4a", 0, 0, 0.25], ["Cu", "16l", 0.1374, 0.6374, 0.1606], ["Al", "8h", 0.3462, 0.8462, 0]]}}, "values": {"formation_energy_eV_per_atom": -0.169, "energy_above_hull_meV_per_atom": 64, "cohesive_energy_eV_per_atom": 3.71, "band_gap_eV": 0.0, "states_at_fermi_level_per_eV_per_atom": 0.49, "unenhanced_sommerfeld_coefficient_mJ_per_K2_per_mol_of_atoms": 1.16, "density_g_per_cm3": 6.14, "volume_Å3_per_atom": 17.21, "magnetic_order": "none", "dimensions_of_bonding": 3, "is_polar": false, "nearest_neighbours_Å": {"Cu–Cu": 2.43, "Cu–Al": 2.55, "Ba–Cu": 3.17}, "neighbours": {"Ba": "8 Cu at 3.17 Å, 8 Al at 3.58 Å and 2 Ba at 3.76 Å", "Cu": "5 Cu at 2.43 to 3.14 Å, 4 Al (1 at 2.55, 2 at 2.62 and 1 at 2.67 Å) and 2 Ba at 3.17 Å", "Al": "8 Cu (2 at 2.55, 4 at 2.62 and 2 at 2.67 Å), 1 Al at 3.42 Å and 4 Ba at 3.58 Å"}, "lowest_mixture_of_other_formulas": [{"formula": "BaCu9Al4", "space_group": "I4/mcm", "share_of_atoms": 0.571, "formation_energy_eV_per_atom": -0.228, "structure_is_from": "Alexandria"}, {"formula": "BaCu2Al", "space_group": "R-3m", "share_of_atoms": 0.367, "formation_energy_eV_per_atom": -0.224, "structure_is_by_analogy": true}, {"formula": "BaCu2Al3", "space_group": "Cmcm", "share_of_atoms": 0.061, "formation_energy_eV_per_atom": -0.336, "structure_is_from": "OQMD"}], "energy_above_that_mixture_meV_per_atom": 64}, "notes_on_the_results": {"notes": ["No lower state came from starting with parallel spins."]}, "run_times": {"relaxation_and_ground_state": ["The learned potential PET-MAD, first guess at the structure, which DFT may not use (14 atoms): 19 s on 4 vCPUs (Intel Xeon).", "r²SCAN single point, 5 runs (14 atoms): from 15 s (45 k-points, spin-polarised) to 48 s (360 k-points) on 4 vCPUs (Intel Xeon), summing to 2.5 min.", "r²SCAN relaxation (14 atoms, 192 k-points, 5 steps): 12 s on 16 vCPUs (Intel Xeon).", "r²SCAN single point with band energies (14 atoms, 192 k-points, bands at 94 k-points): 20 s on 16 vCPUs (Intel Xeon).", "Together these used 20 vCPU-minutes."]}}